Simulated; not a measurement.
{"material": "Ti₂Ga on Si(111)", "family": "metallic compounds on silicon and germanium", "design": {"semiconductor": "Si", "face": "(111)", "contact": "Ti2Ga"}, "name": "Ti₂Ga on Si(111)", "semiconductor": "Si", "semiconductor_face": "(111)", "contact": "Ti2Ga", "contact_structure": "relaxed from COD 1522382", "contact_space_group": "P6_3/mmc", "spin": "none, so any magnetic order is left out", "terminating_element": null, "segregated_element": null, "method": "Periodic cells of alternating semiconductor and contact, each with two interfaces and its own orientation of the contact, which takes the strain. The learned potential PET-MAD chose each cell's endings and arrangement. Our DFT code then relaxed all but the semiconductor's middle in r²SCAN (PAW, 480 eV). A barrier joins r²SCAN's Fermi level to the bulk's HSE06 band edges through the electrostatic potential in that middle, with spin–orbit coupling in the valence edge. It and the interface energy are means of the cell's two interfaces. The interface energy is against the bulk semiconductor and the strained contact, whose strain energy is the learned potential's, at the chemical potentials given, which are in the middle of any range that is left free, and against the pure element for any added atoms. That with no reservoir has each cell at the potentials that favour it least, of those that the two crystals allow. A relaxation has settled once its forces are under 0.12 eV/Å and the next step promises under 0.03 eV, or once they are under 0.35 eV/Å and two steps have gained under 0.03 eV.", "check_against_measurements": {"summary": "This method failed its comparison with measurements on such contacts. Against published barriers of 12 compound contacts on Si and Ge, half of them sputtered nitrides and most with one reading, it was 0.30 eV off (root mean square). The difference between two contacts was 0.36 eV off, which is worse than the 0.26 eV of predicting none, and had the right sign in only 7 of 18 pairs that differ by 0.2 eV or more. Three of the nitrides, including the worst miss, had an amorphous layer at the interface, which the calculation lacks, but it fails without them too. SiGe and interface energies are unchecked. So these values are this method's, and aren't known to be a real contact's.", "properties": {}}, "notes": ["every interface is clean and at 0 K; the search lets the outer 3 to 4 Å of each crystal mix, which for a reactive metal can take up most or all of the contact, as that may be only 11 Å thick", "the search is short and can miss the lowest arrangement, and the barriers have no image lowering or band bending", "the k-mesh is shifted to leave out the zone's centre, so states at a band's very edge aren't sampled; a negative barrier means that the Fermi level lies in the band, and its size is rough", "VASP supplied the band edges' small steps from the k-mesh to the true extrema, and the spin–orbit shift"], "caution": "Some of these results are doubtful; see the notes after them.", "electron_barrier_eV": 0.37, "hole_barrier_eV": 0.75, "hse06_band_gap_eV": 1.12, "interface_energy_J_per_m2": 0.15, "interface_energy_with_no_reservoir_J_per_m2": 0.52, "values_are": "means over the cells", "cells_without_a_result": 0, "barrier_standard_error_eV": 0.14, "barrier_standard_error_is": "from the 0.14 eV by which such a contact's cells usually scatter", "chemical_potentials_against_the_elements_eV": {"Si": 0.0, "Ti": -0.35, "Ga": -0.69}, "cells": [{"contact_face": "(0001)", "contact_strains_percent": [-1.3, -1.3], "area_angstrom2": 51.3, "formula": "Ga18Si64Ti43", "electron_barrier_eV": 0.37, "hole_barrier_eV": 0.75, "interface_energy_J_per_m2": 0.15, "depth_of_the_deepest_atom_whose_bonding_differs_from_the_bulks_angstrom": 3.9, "k_mesh": [4, 4, 1], "largest_force_eV_per_angstrom": 0.1, "relaxation_settled": true, "thickest_mixed_layer_angstrom": 3.4, "contact_atoms": 61, "contact_atoms_over_3.6_angstrom_from_the_semiconductors": 37, "structure_from_the_learned_potential": {"lattice_angstrom": [[7.693, 0.0, 0.0], [-3.846, 6.662, 0.0], [-0.068, 2.627, 42.928]], "species": ["Ti", "Ti", "Ti", "Ga", "Ga", "Ti", "Ti", "Ga", "Ti", "Si", "Ti", "Ti", "Si", "Ti", "Ti", "Si", "Si", "Si", "Si", "Ti", "Si", "Si", "Si", "Si", "Si", "Si", "Si", "Si", "Si", "Si", "Si", "Si", "Si", "Si", "Si", "Si", "Si", "Si", "Si", "Si", "Si", "Si", "Si", "Si", "Si", "Si", "Si", "Si", "Si", "Si", "Si", "Si", "Si", "Si", "Si", "Si", "Si", "Si", "Si", "Si", "Si", "Si", "Si", "Si", "Si", "Si", "Si", "Si", "Si", "Si", "Ti", "Si", "Si", "Si", "Si", "Si", "Ti", "Si", "Si", "Ti", "Ti", "Ti", "Si", "Ti", "Ti", "Ga", "Ti", "Ga", "Ga", "Ti", "Ti", "Ti", "Ga", "Ga", "Ga", "Ti", "Ti", "Ti", "Ti", "Ti", "Ti", "Ga", "Ga", "Ga", "Ti", "Ti", "Ti", "Ti", "Ti", "Ti", "Ga", "Ga", "Ga", "Ti", "Ti", "Ti", "Ti", "Ti", "Ti", "Ga", "Ga", "Ga", "Ti", "Ti", "Ti"], "cartesian_positions_angstrom": [[-1.179, 6.184, -16.122], [6.529, 1.688, -15.995], [2.686, 3.998, -15.965], [4.058, 1.939, -14.749], [0.234, 3.747, -14.75], [-2.324, 4.138, -14.627], [1.5, 1.561, -14.571], [3.698, 6.158, -14.611], [1.094, 6.166, -14.427], [-1.382, 6.141, -13.414], [6.47, 1.714, -13.331], [2.597, 3.942, -13.108], [5.077, 3.49, -12.176], [3.659, 1.378, -12.15], [-0.096, 4.323, -12.123], [0.992, 1.314, -12.022], [1.814, 6.214, -11.861], [3.934, 6.151, -10.712], [1.756, 3.098, -10.73], [6.53, 1.936, -10.576], [-0.14, 6.336, -10.382], [-1.858, 4.647, -10.279], [3.818, 6.666, -8.338], [1.938, 3.244, -8.357], [-1.902, 3.446, -8.232], [0.034, 6.607, -8.116], [5.782, 1.158, -7.509], [3.784, 4.439, -7.476], [1.92, 1.064, -7.47], [0.085, 4.386, -7.412], [1.923, 1.11, -5.104], [0.0, 4.442, -5.104], [5.77, 1.11, -5.104], [3.846, 4.442, -5.104], [3.846, 2.221, -4.318], [1.923, 5.552, -4.318], [0.0, 2.221, -4.318], [-1.923, 5.552, -4.318], [3.846, 2.221, -1.963], [1.923, 5.552, -1.963], [0.0, 2.221, -1.963], [-1.923, 5.552, -1.963], [-1.923, 3.331, -1.178], [-3.846, 6.662, -1.178], [1.923, 3.331, -1.178], [0.0, 6.662, -1.178], [-1.923, 3.331, 1.178], [-3.846, 6.662, 1.178], [1.923, 3.331, 1.178], [0.0, 6.662, 1.178], [0.0, 4.442, 1.963], [1.923, 1.11, 1.963], [3.846, 4.442, 1.963], [5.77, 1.11, 1.963], [0.0, 4.442, 4.318], [1.923, 1.11, 4.318], [3.846, 4.442, 4.318], [5.77, 1.11, 4.318], [1.923, 5.552, 5.104], [3.846, 2.221, 5.104], [-1.923, 5.552, 5.104], [0.0, 2.221, 5.104], [1.898, 5.478, 7.417], [3.82, 2.31, 7.444], [-1.967, 5.583, 7.475], [0.023, 2.185, 7.51], [3.852, 0.044, 8.134], [3.752, 6.601, 8.272], [-1.876, 3.38, 8.28], [1.88, 3.322, 8.471], [3.656, 2.171, 10.07], [1.095, 6.606, 10.203], [-1.665, 3.514, 10.618], [3.52, 6.322, 10.628], [1.597, 0.979, 10.917], [4.122, 4.07, 11.902], [1.651, 4.9, 11.919], [-0.409, 6.615, 12.053], [0.262, 2.578, 12.052], [5.514, 1.537, 12.13], [2.662, 2.207, 13.063], [-1.216, 4.354, 13.098], [2.847, 6.517, 13.46], [0.351, 6.583, 14.49], [3.772, 4.5, 14.488], [-2.278, 6.589, 14.516], [-0.143, 1.934, 14.576], [1.195, 4.131, 14.568], [5.03, 2.346, 14.682], [-1.235, 4.399, 15.892], [2.563, 2.11, 15.895], [2.626, 6.555, 16.108], [0.04, 2.139, 17.32], [3.89, 4.347, 17.297], [0.04, 6.581, 17.285], [-2.523, 6.576, 17.336], [5.172, 2.137, 17.342], [1.323, 4.354, 17.308], [2.606, 2.134, 18.676], [-1.237, 4.362, 18.678], [2.606, 6.571, 18.704], [-2.519, 6.578, 20.066], [5.172, 2.138, 20.067], [1.324, 4.355, 20.058], [0.041, 2.137, 20.058], [3.89, 4.354, 20.053], [0.038, 6.578, 20.049], [2.608, 2.139, 21.428], [-1.237, 4.358, 21.431], [2.606, 6.578, 21.428], [0.044, 2.141, 22.796], [3.893, 4.363, 22.793], [0.045, 6.58, 22.792], [-2.521, 6.582, 22.81], [5.173, 2.14, 22.815], [1.327, 4.362, 22.812], [2.616, 2.14, 24.166], [-1.239, 4.351, 24.187], [2.605, 6.589, 24.181], [-2.515, 6.575, 25.544], [5.179, 2.142, 25.596], [1.324, 4.366, 25.563], [0.058, 2.131, 25.522], [3.877, 4.366, 25.514], [0.042, 6.586, 25.515]]}, "structure_relaxed_in_r2scan": {"lattice_angstrom": [[7.693, 0.0, 0.0], [-3.846, 6.662, 0.0], [-0.069, 2.61, 42.961]], "species": ["Ti", "Ti", "Ti", "Ga", "Ga", "Ti", "Ti", "Ga", "Ti", "Si", "Ti", "Ti", "Si", "Ti", "Ti", "Si", "Si", "Si", "Si", "Ti", "Si", "Si", "Si", "Si", "Si", "Si", "Si", "Si", "Si", "Si", "Si", "Si", "Si", "Si", "Si", "Si", "Si", "Si", "Si", "Si", "Si", "Si", "Si", "Si", "Si", "Si", "Si", "Si", "Si", "Si", "Si", "Si", "Si", "Si", "Si", "Si", "Si", "Si", "Si", "Si", "Si", "Si", "Si", "Si", "Si", "Si", "Si", "Si", "Si", "Si", "Ti", "Si", "Si", "Si", "Si", "Si", "Ti", "Si", "Si", "Ti", "Ti", "Ti", "Si", "Ti", "Ti", "Ga", "Ti", "Ga", "Ga", "Ti", "Ti", "Ti", "Ga", "Ga", "Ga", "Ti", "Ti", "Ti", "Ti", "Ti", "Ti", "Ga", "Ga", "Ga", "Ti", "Ti", "Ti", "Ti", "Ti", "Ti", "Ga", "Ga", "Ga", "Ti", "Ti", "Ti", "Ti", "Ti", "Ti", "Ga", "Ga", "Ga", "Ti", "Ti", "Ti"], "cartesian_positions_angstrom": [[-1.18, 6.198, -16.106], [6.52, 1.707, -16.005], [2.691, 4.008, -15.978], [4.057, 1.935, -14.757], [0.237, 3.779, -14.777], [-2.32, 4.124, -14.638], [1.492, 1.603, -14.587], [3.7, 6.172, -14.618], [1.108, 6.181, -14.38], [-1.427, 6.172, -13.407], [6.504, 1.763, -13.343], [2.585, 3.944, -13.145], [5.066, 3.545, -12.177], [3.683, 1.416, -12.155], [-0.106, 4.368, -12.173], [1.023, 1.23, -12.044], [1.818, 6.234, -11.876], [3.943, 6.102, -10.709], [1.665, 3.069, -10.762], [6.589, 1.977, -10.648], [-0.136, 6.349, -10.396], [-1.832, 4.61, -10.266], [3.83, 6.657, -8.343], [1.948, 3.24, -8.382], [-1.905, 3.438, -8.212], [0.051, 6.604, -8.124], [5.796, 1.154, -7.495], [3.785, 4.445, -7.469], [1.926, 1.063, -7.478], [0.093, 4.382, -7.414], [1.923, 1.11, -5.104], [0.0, 4.442, -5.104], [5.77, 1.11, -5.104], [3.846, 4.442, -5.104], [3.846, 2.221, -4.318], [1.923, 5.552, -4.318], [0.0, 2.221, -4.318], [-1.923, 5.552, -4.318], [3.846, 2.221, -1.963], [1.923, 5.552, -1.963], [0.0, 2.221, -1.963], [-1.923, 5.552, -1.963], [-1.923, 3.331, -1.178], [-3.846, 6.662, -1.178], [1.923, 3.331, -1.178], [0.0, 6.662, -1.178], [-1.923, 3.331, 1.178], [-3.846, 6.662, 1.178], [1.923, 3.331, 1.178], [0.0, 6.662, 1.178], [0.0, 4.442, 1.963], [1.923, 1.11, 1.963], [3.846, 4.442, 1.963], [5.77, 1.11, 1.963], [0.0, 4.442, 4.318], [1.923, 1.11, 4.318], [3.846, 4.442, 4.318], [5.77, 1.11, 4.318], [1.923, 5.552, 5.104], [3.846, 2.221, 5.104], [-1.923, 5.552, 5.104], [0.0, 2.221, 5.104], [1.901, 5.491, 7.408], [3.801, 2.331, 7.444], [-1.96, 5.58, 7.478], [0.024, 2.199, 7.506], [3.849, 0.057, 8.124], [3.758, 6.617, 8.266], [-1.873, 3.388, 8.292], [1.86, 3.357, 8.47], [3.652, 2.216, 10.1], [1.059, 6.592, 10.187], [-1.727, 3.489, 10.637], [3.491, 6.361, 10.637], [1.575, 1.002, 10.923], [4.105, 4.134, 11.899], [1.64, 4.927, 11.934], [-0.413, 6.602, 12.025], [0.273, 2.566, 12.154], [5.532, 1.499, 12.127], [2.709, 2.183, 13.046], [-1.225, 4.346, 13.085], [2.898, 6.51, 13.462], [0.354, 6.564, 14.441], [3.76, 4.477, 14.485], [-2.274, 6.565, 14.525], [-0.168, 1.914, 14.617], [1.18, 4.099, 14.556], [5.025, 2.327, 14.677], [-1.23, 4.392, 15.899], [2.559, 2.083, 15.89], [2.621, 6.55, 16.108], [0.041, 2.136, 17.339], [3.893, 4.329, 17.293], [0.029, 6.574, 17.274], [-2.538, 6.564, 17.35], [5.177, 2.116, 17.344], [1.325, 4.348, 17.304], [2.605, 2.131, 18.682], [-1.217, 4.362, 18.689], [2.603, 6.553, 18.685], [-2.512, 6.572, 20.077], [5.17, 2.138, 20.08], [1.323, 4.345, 20.065], [0.046, 2.131, 20.068], [3.894, 4.362, 20.046], [0.054, 6.58, 20.047], [2.611, 2.131, 21.424], [-1.242, 4.351, 21.439], [2.605, 6.575, 21.452], [0.032, 2.131, 22.805], [3.89, 4.358, 22.796], [0.045, 6.565, 22.799], [-2.524, 6.573, 22.814], [5.159, 2.126, 22.843], [1.324, 4.339, 22.82], [2.608, 2.14, 24.205], [-1.254, 4.35, 24.194], [2.6, 6.572, 24.191], [-2.522, 6.565, 25.559], [5.183, 2.136, 25.63], [1.318, 4.368, 25.568], [0.067, 2.132, 25.532], [3.878, 4.356, 25.525], [0.036, 6.593, 25.526]]}}], "notes_on_the_results": {"notes": ["in its cell the two crystals have mixed, so the interface isn't abrupt: the barrier there is that of the mixed layer found, and not of the contact's own crystal and face, and the interface energy includes the heat of that reaction, as far as this thin cell and short search let it go", "the search could add or remove atoms at the chemical potentials given, as if from a reservoir, and the interface energy includes what that gained; had the two crystals been their only source, with pure elements left over, the same cells would give 0.52 J/m², or less if those elements reacted in turn"]}, "run_times": ["structure search with the learned potential PET-MAD (125 atoms): 753 s on 16 vCPUs (AMD EPYC).", "r²SCAN relaxation in our DFT code (125 atoms): 71 s on 16 vCPUs (AMD EPYC).", "r²SCAN single point in our DFT code (125 atoms): 513 s on 16 vCPUs (AMD EPYC)."]}